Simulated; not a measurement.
{"formula": "SrGa2Te4", "space_group": "Cccm", "property": "large polarons", "method": {"name": "r²SCAN+rVV10, by Fröhlich's model and Feynman's solution of it, from the band masses, the Born charges and the vibrations at Γ, with the response to a field in r²SCAN", "program": "dft", "known_error": "In our tests on six simple semiconductors and halides, the electrons' coupling lay within 20% of the value that follows from measurements in five (listed by Devreese, arXiv:cond-mat/0004497) and was half of it in CuCl (whose measured phonon we took from memory), and holes, edges of d or f bands and compounds of Pb, Bi or Po weren't tested."}, "notes": ["Spin–orbit coupling is left out. Where an edge is made of the levels of Te, other than s levels, it can change that carrier's mass severalfold, and the other values change with the mass.", "Masses are in electron masses, at the polar phonons' energy from each band edge, and α is the Fröhlich coupling. The model leaves out short-range forces, which can trap a carrier whatever its α.", "Here k is in the reciprocal vectors of the cell that is given.", "The remaining notes are on the crystal's structure and ground state.", "Without spin–orbit coupling, a narrow gap in r²SCAN+rVV10 of a compound of Sb, Te, Hg or Tl can be too wide as well as too narrow.", "With spin–orbit coupling a gap in r²SCAN+rVV10 is usually too narrow, so it needn't be nearer the real one than the gap without."], "caution": "Some of these results are doubtful; see the notes after them.", "values": {"electron_frohlich_coupling": 0.518, "electron_polaron_binding_meV": 11, "electron_polaron_mass_m_e": 0.25, "hole_frohlich_coupling": null, "hole_polaron_binding_meV": null, "hole_polaron_mass_m_e": null, "mean_longitudinal_polar_phonon_meV": 21}, "structure": {"cell": {"a": 6.727, "b": 11.659, "c": 11.711}, "sites": [["Sr", "4a", 0, 0, 0.25], ["Ga", "8l", 0.0012, 0.2582, 0], ["Te", "8k", 0.25, 0.25, 0.1739], ["Te", "8l", 0.2377, 0.9236, 0]], "relaxed_in": "r²SCAN+rVV10", "starting_structure": "a measured one from the Crystallography Open Database"}, "ground_state": {"method": "r²SCAN+rVV10", "program": "dft", "energy_above_hull_meV_per_atom": 0, "magnetic_order": "none"}, "notes_on_the_results": {"notes": ["ε∞ is 8.13 and ε₀ is 12.2, and 1/ε∞ − 1/ε₀, as a mean over directions, is 0.0411. The longitudinal polar modes that screen most lie between 13 and 28 meV.", "Electrons, at the zone-boundary point k = (0, 1, 0): the conductivity mass is 0.23, and α uses ⟨√m⟩² = 0.23. Summed over the polar modes, α is 0.52, and with a mean phonon of 21 meV the length √(ħ/2mω) is 28.1 Å. The polaron is bound by 10.8 meV, and its mass is 0.25.", "Holes, at the zone-boundary point k = (0, 0, 0.5): the conductivity mass is 0.55, and α uses ⟨√m⟩² = 0.57, over 2 bands. Summed over the polar modes, α is 0.80, and with a mean phonon of 21 meV the length √(ħ/2mω) is 17.9 Å. The polaron is bound by 16.9 meV, and its mass is 0.64. With the band's anisotropy, the coupling is taken to add to the polaron's mass as α = 0.92 would in a round band. By direction and band, the masses run from about 0.26 to 1.6 or more, so one mass stands for them only roughly. None of these numbers for the holes counts as a value, since in r²SCAN+rVV10 another valley at Γ, or a flat stretch of the band, lies within 0.05 eV of their edge, and the model leaves that out.", "With so narrow a calculated gap, ε∞ and a light band's mass can be far off, and the polarons' values with them.", "The remaining notes are on the crystal's structure and ground state.", "Learned potentials relaxed some other structures of this formula and put them higher, and DFT didn't calculate them, so one may still be lower."]}, "run_times": {"this_property": ["r²SCAN+rVV10 finite-difference Γ-point phonons with their ground state (14 atoms, 108 k-points): 4.0 min on 16 vCPUs (AMD EPYC).", "r²SCAN DFPT permittivity and Born charges with their ground state (14 atoms, 108 k-points, 256-point k-mesh for the density and further k-points of its own for the field's response): 4.3 min on 16 vCPUs (AMD EPYC).", "r²SCAN+rVV10 single point with band energies, 4 runs (14 atoms, 48 k-points): from 10 s (bands at 12 k-points) to 18 s (bands at 56 k-points) on 16 vCPUs (AMD EPYC), summing to 52 s.", "Together these used 2.4 vCPU-hours."]}}